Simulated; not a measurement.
{"formula": "Y3ScO6", "space_group": "R-3", "property": "band gap under pressure", "method": {"name": "r²SCAN, from cells of slightly less and more volume with the shape and atoms relaxed, at 0 K", "program": "dft", "known_error": "In our tests of r²SCAN on nine mostly stiff crystals without moments, the gap's dE/d ln V was on average 1.0 eV from the measured one and its dE/dP 7 meV per GPa, though a soft crystal's error per GPa can be many times that."}, "notes": ["The remaining notes are on the crystal's structure and ground state.", "The gap in r²SCAN is typically 20 to 30% too narrow, by our tests."], "values": {"gap_slope_with_pressure_meV_per_GPa": 33.0, "gap_slope_with_log_volume_eV": -5.13, "least_direct_gap_slope_with_log_volume_eV": -5.13, "hydrostatic_bulk_modulus_GPa": 155}, "structure": {"cell": {"a": 9.444, "c": 10.956}, "sites": [["Y", "18f", 0.0412, 0.267, 0.2058], ["Sc", "3a", 0, 0, 0], ["Sc", "3b", 0, 0, 0.5], ["O", "18f", 0.0277, 0.1856, 0.8797], ["O", "18f", 0.0274, 0.2092, 0.4033]], "relaxed_in": "r²SCAN", "starting_structure": "a calculated one from the Materials Cloud three-dimensional crystals database, as copied in the data set Massive Atomic Diversity"}, "ground_state": {"method": "r²SCAN", "program": "dft", "energy_above_hull_meV_per_atom": 0, "band_gap_eV": 5.2, "magnetic_order": "none"}, "notes_on_the_results": {"notes": ["With 2% less and more volume (steps of 0.02 in ln V), and the shape and atoms relaxed, the pressure changes by +3.24 and −2.98 GPa, which is a bulk modulus of 155 GPa. Each 1% of volume changes a by 0.30% and c by 0.41%.", "The r²SCAN gap changes by +103 meV when squeezed and by −102 meV when stretched, so dE/d ln V is −5.13 eV and dE/dP is 33.0 meV per GPa.", "The gap stays direct, so the least direct gap has nearly the same slope."]}, "run_times": {"this_property": ["r²SCAN relaxation in a fixed cell, 5 runs (20 atoms, 128 k-points): from 7 s (1 step) to 47 s (5 steps) on 16 vCPUs (AMD EPYC), summing to 1.8 min.", "r²SCAN single point with band energies, 3 runs (20 atoms, bands at 39 k-points): from 5 s (54 k-points) to 8 s (32 k-points) on 16 vCPUs, summing to 19 s.", "Together these used 33 vCPU-minutes."]}}